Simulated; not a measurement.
{"material": "amorphous Al₀.₆Zr₀.₄O₁.₇ on monolayer MoSe₂", "family": "amorphous insulators on monolayer channels", "design": {"channel": "MoSe2", "host": "Al", "guest": "Zr", "share": 0.4, "nitrogen": 0}, "what": "one periodic stack of amorphous Al₀.₆Zr₀.₄O₁.₇ and monolayer MoSe₂, with two interfaces", "formula": "Al30Mo12Zr20H8O89Se24", "method": "A stack is periodic, with one perfect trigonal prismatic sheet of 12 formula units between the two faces of a film of the insulator. The film was melted and quenched alone by the learned potential PET-MAD, with every mass set to 25 u, and four hydrogens on each face, which extra anions balance (two H₂O in an oxide). Restraints kept it within 21 Å, the anions apart, and each hydrogen on an anion near its face. That potential, with D3's dispersion, laid the sheet on the film and set the stack's height. Then r²SCAN+rVV10 relaxed its atoms for up to about eight steps at Γ, and r²SCAN at one other k-point lined up the sheet and the film's middle by the potentials at their atoms. The insulator's edges are medians over 6 cells of the glass alone, which PET-MAD quenched and r²SCAN relaxed. They are from PBE0 with 1/ε∞ of exact exchange, in one snapshot of PET-MAD's zero-point and 300 K vibrations. The sheet is cut from the 2H crystal, as r²SCAN+rVV10 relaxes that. Its edges are the free sheet's in HSE06, each moved as spin–orbit coupling moves r²SCAN's. The code is our DFT code, but for the crystal, the spin–orbit shifts and the glass's ε∞, which are VASP's.", "check_against_measurements": {"summary": "This method failed its check, against 20 barriers for holes by photoemission on MoS₂ and WS₂ of one or more layers. A change of insulator was 1.31 eV off (root mean square), where 0.5 was allowed and predicting no change gives 1.28. The values were 1.0 eV off, and the worst, one each of TiO₂ and ZnO, 2.5 eV. Three changes of channel on silica were 0.95 eV off, against 0.57. Six conduction edges by internal photoemission were from 0.4 eV too low to 1.4 eV too high. These figures are from before hydrogen was tethered to the anions in the melt. The channel's gap, which the barrier for electrons subtracts, is unchecked, as are the density, the permittivity and the bonds.", "properties": {}}, "caveats": ["The barriers rest on the dipoles of the film's faces, which the potential and the assumed amount of hydrogen set, and the standard errors leave that out. The potential feels no long-range field, and nothing keeps a film unpolarised. So a stack's barriers are for the film's middle, between faces whose own can differ by 2 eV. An insulator that is grown on a sheet may meet it quite differently, and its screening of the sheet's gap isn't included.", "A stack has a gap if r²SCAN gives it over 0.3 eV at its one k-point. The others are averaged in, and the mean is unsound if they are the majority.", "By our own rule, a cell is partly crystallised if its cations' strongest Bragg peak is over half a perfect crystal's. Glassy ones have 0.15 to 0.4 of it, and some lie between.", "The hybrid's gaps of these glasses can miss those of real films by about 2 eV either way. Silica's is 9.9 eV against a measured 8.9 (Afanas'ev and Stesmans, 2000).", "The quick quench leaves defects in some films, such as molecules of water, or silicon with under four anions."], "this_stack": {"electron_barrier_ev": 2.023, "hole_barrier_ev": 2.815, "r2scan_gap_at_one_k_point_ev": 1.986}, "mean_of_all_stacks": {"electron_barrier_ev": 1.943, "hole_barrier_ev": 2.895, "percent_with_a_gap": 100.0}, "partly_crystallised": false, "strongest_bragg_peak_of_the_cations": 0.219, "closest_pair_across_without_hydrogen": {"atoms": "Se–O", "angstrom": 3.06}, "hydrogens_on_no_anion": 0, "oxygens_with_two_or_more_hydrogens": 0, "quench_ps": 14.7, "structure_from_learned_potential": {"lattice_angstrom": [[11.46, 0.0, 0.0], [-5.73, 9.924, 0.0], [0.0, 0.0, 24.303]], "sites_fractional": [["Mo", 0.1788, 0.6638, 0.0699], ["Se", 0.8471, 0.3331, 0.9994], ["Se", 0.8465, 0.3315, 0.1364], ["Mo", 0.3461, 0.998, 0.0694], ["Se", 0.0137, 0.6651, 0.0011], ["Se", 0.012, 0.6644, 0.1377], ["Mo", 0.1785, 0.1645, 0.0691], ["Se", 0.8463, 0.8304, 0.0003], ["Se", 0.8461, 0.8326, 0.1372], ["Mo", 0.344, 0.497, 0.0697], ["Se", 0.0141, 0.165, 0.9998], ["Se", 0.012, 0.1649, 0.1367], ["Mo", 0.5139, 0.8341, 0.0698], ["Se", 0.18, 0.4986, 0.0007], ["Se", 0.1767, 0.4956, 0.1374], ["Mo", 0.5132, 0.3313, 0.0695], ["Se", 0.1786, 0.9977, 0.0013], ["Se", 0.1788, 0.9978, 0.1373], ["Mo", 0.6816, 0.6655, 0.0693], ["Se", 0.3459, 0.3316, 0.002], ["Se", 0.3455, 0.331, 0.1376], ["Mo", 0.8472, 0.9987, 0.0679], ["Se", 0.5127, 0.6669, 0.0031], ["Se", 0.5129, 0.6638, 0.1366], ["Mo", 0.6806, 0.1672, 0.0678], ["Se", 0.3462, 0.8305, 0.0023], ["Se", 0.3458, 0.8314, 0.1379], ["Mo", 0.8469, 0.498, 0.069], ["Se", 0.5109, 0.1645, 0.0006], ["Se", 0.5139, 0.1651, 0.1371], ["Mo", 0.0119, 0.8307, 0.0692], ["Se", 0.6797, 0.4976, 0.0017], ["Se", 0.6803, 0.4985, 0.1373], ["Mo", 0.012, 0.3309, 0.0681], ["Se", 0.6792, 0.9986, 0.0003], ["Se", 0.6835, 0.0035, 0.1353], ["Al", 0.5722, 0.7112, 0.4626], ["Al", 0.8251, 0.0415, 0.749], ["O", 0.8263, 0.2594, 0.3842], ["O", 0.7336, 0.7432, 0.3529], ["Zr", 0.4445, 0.4617, 0.5205], ["Al", 0.9923, 0.3342, 0.7961], ["Zr", 0.9451, 0.813, 0.797], ["O", 0.6068, 0.5779, 0.4624], ["Al", 0.3691, 0.1483, 0.4613], ["O", 0.4534, 0.212, 0.6008], ["Al", 0.2923, 0.5856, 0.7861], ["Zr", 0.2761, 0.912, 0.8139], ["O", 0.7449, 0.7791, 0.5856], ["O", 0.4701, 0.1557, 0.7163], ["O", 0.0148, 0.2138, 0.4248], ["O", 0.0297, 0.517, 0.4634], ["O", 0.2254, 0.7239, 0.3931], ["O", 0.7314, 0.3012, 0.4737], ["Al", 0.3524, 0.4113, 0.8598], ["O", 0.8682, 0.6073, 0.7726], ["O", 0.6618, 0.8943, 0.7431], ["O", 0.5409, 0.0855, 0.5129], ["Al", 0.8152, 0.1725, 0.644], ["Zr", 0.3162, 0.7365, 0.6181], ["O", 0.8211, 0.1824, 0.7809], ["Zr", 0.9307, 0.166, 0.3431], ["O", 0.9283, 0.4847, 0.6956], ["O", 0.2562, 0.7479, 0.5341], ["Al", 0.6182, 0.5864, 0.3191], ["O", 0.0156, 0.7978, 0.3545], ["O", 0.0727, 0.3169, 0.5193], ["O", 0.4862, 0.9779, 0.7893], ["O", 0.9856, 0.9723, 0.6463], ["Al", 0.8312, 0.9885, 0.4653], ["O", 0.6789, 0.3687, 0.7589], ["Zr", 0.037, 0.659, 0.3906], ["O", 0.461, 0.6723, 0.408], ["Al", 0.8441, 0.3937, 0.3389], ["O", 0.0877, 0.8451, 0.733], ["O", 0.2933, 0.9228, 0.6156], ["Zr", 0.6304, 0.3097, 0.5544], ["Zr", 0.8188, 0.6396, 0.5767], ["Al", 0.5827, 0.7695, 0.5698], ["Al", 0.4733, 0.8426, 0.7457], ["O", 0.7076, 0.7044, 0.8051], ["O", 0.7816, 0.0321, 0.5975], ["O", 0.5538, 0.8571, 0.2394], ["O", 0.512, 0.8881, 0.5677], ["O", 0.0304, 0.2386, 0.8387], ["O", 0.781, 0.1134, 0.4913], ["O", 0.4898, 0.3079, 0.4936], ["Zr", 0.9284, 0.3186, 0.4658], ["O", 0.2047, 0.1349, 0.4582], ["O", 0.4535, 0.6718, 0.7537], ["O", 0.4028, 0.3765, 0.6715], ["O", 0.2808, 0.087, 0.796], ["Al", 0.3925, 0.7796, 0.3951], ["O", 0.5696, 0.5189, 0.5861], ["Zr", 0.7689, 0.5179, 0.6965], ["O", 0.1441, 0.6888, 0.6658], ["O", 0.7425, 0.5003, 0.5139], ["O", 0.5294, 0.6644, 0.2954], ["O", 0.6821, 0.8567, 0.4972], ["O", 0.7299, 0.4425, 0.6196], ["O", 0.0335, 0.7426, 0.4696], ["Zr", 0.067, 0.6256, 0.7541], ["Al", 0.6269, 0.7245, 0.7471], ["O", 0.6881, 0.5398, 0.2679], ["Al", 0.9071, 0.8576, 0.363], ["Al", 0.3059, 0.2449, 0.6194], ["O", 0.9817, 0.5846, 0.5722], ["Zr", 0.111, 0.1252, 0.8301], ["O", 0.251, 0.4624, 0.3493], ["O", 0.9515, 0.4577, 0.8155], ["O", 0.9293, 0.9757, 0.77], ["O", 0.473, 0.6758, 0.6291], ["O", 0.2323, 0.1042, 0.6689], ["Al", 0.0208, 0.5147, 0.6315], ["O", 0.9241, 0.9149, 0.4319], ["O", 0.7271, 0.9861, 0.3985], ["Al", 0.0721, 0.1308, 0.6841], ["O", 0.0079, 0.8357, 0.5656], ["Al", 0.4154, 0.7185, 0.2754], ["Al", 0.7946, 0.4434, 0.8163], ["Al", 0.0839, 0.6492, 0.5135], ["Zr", 0.102, 0.8737, 0.6496], ["O", 0.2841, 0.9847, 0.4914], ["O", 0.4707, 0.8433, 0.3319], ["O", 0.5203, 0.4629, 0.3701], ["O", 0.3283, 0.9444, 0.8906], ["Al", 0.8813, 0.9504, 0.5888], ["Al", 0.6655, 0.0477, 0.5504], ["Al", 0.1605, 0.261, 0.4729], ["O", 0.5125, 0.5214, 0.8951], ["O", 0.1821, 0.5261, 0.6077], ["O", 0.7364, 0.5204, 0.8656], ["O", 0.2603, 0.2474, 0.8789], ["O", 0.4365, 0.8759, 0.6795], ["Zr", 0.6474, 0.432, 0.4344], ["O", 0.0894, 0.7501, 0.8235], ["Al", 0.1031, 0.3504, 0.5912], ["Zr", 0.6343, 0.1681, 0.7673], ["O", 0.674, 0.1254, 0.6919], ["Zr", 0.4807, 0.0697, 0.6469], ["O", 0.5022, 0.1819, 0.4116], ["O", 0.0162, 0.5118, 0.3327], ["O", 0.9169, 0.1377, 0.692], ["O", 0.691, 0.2712, 0.8476], ["O", 0.8962, 0.6929, 0.6557], ["O", 0.7431, 0.3195, 0.2817], ["O", 0.4649, 0.9056, 0.4455], ["Al", 0.5084, 0.5462, 0.6493], ["O", 0.2879, 0.303, 0.5526], ["O", 0.9449, 0.3298, 0.6156], ["O", 0.9561, 0.0184, 0.5229], ["O", 0.8043, 0.493, 0.3834], ["O", 0.6382, 0.6128, 0.6998], ["O", 0.1329, 0.475, 0.7563], ["Zr", 0.0709, 0.9325, 0.4899], ["Al", 0.1457, 0.4799, 0.3044], ["O", 0.6735, 0.1762, 0.5967], ["O", 0.7524, 0.0776, 0.2939], ["Zr", 0.3582, 0.2443, 0.7414], ["O", 0.2844, 0.74, 0.7748], ["Zr", 0.6686, 0.8774, 0.3228], ["Al", 0.6093, 0.5458, 0.8344], ["O", 0.4645, 0.6488, 0.5215], ["O", 0.9031, 0.9833, 0.3217], ["O", 0.3131, 0.4053, 0.4516], ["O", 0.462, 0.4138, 0.8015], ["O", 0.1679, 0.2112, 0.7484], ["O", 0.0262, 0.3057, 0.2907], ["O", 0.031, 0.9338, 0.8595], ["Zr", 0.6255, 0.1068, 0.4323], ["Al", 0.3878, 0.9122, 0.51], ["O", 0.2983, 0.5224, 0.8482], ["Al", 0.3827, 0.4927, 0.3891], ["O", 0.1466, 0.2544, 0.6324], ["O", 0.2511, 0.6124, 0.2605], ["H", 0.6866, 0.455, 0.2694], ["H", 0.7123, 0.1306, 0.282], ["H", 0.589, 0.8293, 0.2093], ["H", 0.7864, 0.3393, 0.2463], ["H", 0.7117, 0.4806, 0.9019], ["H", 0.7298, 0.2383, 0.8742], ["H", 0.517, 0.5908, 0.9192], ["H", 0.2657, 0.943, 0.9175]]}, "structure_after_r2scan": {"lattice_angstrom": [[11.46, 0.0, 0.0], [-5.73, 9.924, 0.0], [0.0, 0.0, 24.303]], "sites_fractional": [["Mo", 0.2024, 0.6624, 0.0699], ["Se", 0.8697, 0.3307, 0.0006], ["Se", 0.8699, 0.3308, 0.1377], ["Mo", 0.3692, 0.9964, 0.07], ["Se", 0.0372, 0.6641, 0.001], ["Se", 0.036, 0.6628, 0.1385], ["Mo", 0.2025, 0.1642, 0.0702], ["Se", 0.8694, 0.829, 0.0011], ["Se", 0.8698, 0.8307, 0.1386], ["Mo", 0.3677, 0.4953, 0.0706], ["Se", 0.0369, 0.1632, 0.0006], ["Se", 0.0355, 0.1635, 0.1382], ["Mo", 0.5363, 0.8327, 0.0709], ["Se", 0.2032, 0.4963, 0.001], ["Se", 0.2003, 0.4946, 0.1383], ["Mo", 0.5354, 0.3296, 0.0704], ["Se", 0.2015, 0.9972, 0.0025], ["Se", 0.2021, 0.9965, 0.1384], ["Mo", 0.7044, 0.6639, 0.0704], ["Se", 0.369, 0.3299, 0.0024], ["Se", 0.3689, 0.3295, 0.1393], ["Mo", 0.8707, 0.9969, 0.0691], ["Se", 0.5361, 0.6661, 0.0044], ["Se", 0.5363, 0.6624, 0.1383], ["Mo", 0.7029, 0.165, 0.0692], ["Se", 0.3699, 0.8296, 0.002], ["Se", 0.3669, 0.8295, 0.1385], ["Mo", 0.8705, 0.4973, 0.0694], ["Se", 0.5348, 0.1634, 0.0012], ["Se", 0.5363, 0.163, 0.1385], ["Mo", 0.0351, 0.829, 0.07], ["Se", 0.7021, 0.4959, 0.0021], ["Se", 0.7041, 0.4964, 0.1383], ["Mo", 0.0358, 0.3293, 0.0691], ["Se", 0.7025, 0.9973, 0.0013], ["Se", 0.7073, 0.0018, 0.1371], ["Al", 0.5643, 0.7103, 0.4626], ["Al", 0.821, 0.0421, 0.7483], ["O", 0.8165, 0.2588, 0.3846], ["O", 0.7249, 0.7422, 0.3529], ["Zr", 0.4363, 0.4618, 0.5208], ["Al", 0.9893, 0.336, 0.795], ["Zr", 0.9403, 0.8137, 0.7968], ["O", 0.5981, 0.577, 0.4626], ["Al", 0.3622, 0.1489, 0.4609], ["O", 0.4472, 0.2117, 0.6017], ["Al", 0.2875, 0.5847, 0.7847], ["Zr", 0.2759, 0.9137, 0.8155], ["O", 0.7399, 0.7797, 0.5851], ["O", 0.4636, 0.1534, 0.7169], ["O", 0.0057, 0.2132, 0.4238], ["O", 0.0231, 0.5167, 0.4634], ["O", 0.2181, 0.7262, 0.3942], ["O", 0.7246, 0.3007, 0.4743], ["Al", 0.3489, 0.412, 0.8595], ["O", 0.8635, 0.6076, 0.7717], ["O", 0.6578, 0.8948, 0.7423], ["O", 0.534, 0.0857, 0.513], ["Al", 0.8103, 0.174, 0.6435], ["Zr", 0.312, 0.7366, 0.6175], ["O", 0.8175, 0.1831, 0.7803], ["Zr", 0.9198, 0.1639, 0.3425], ["O", 0.9239, 0.4862, 0.6946], ["O", 0.2506, 0.7486, 0.5335], ["Al", 0.6095, 0.585, 0.3193], ["O", 0.0065, 0.7961, 0.3535], ["O", 0.0653, 0.3149, 0.5187], ["O", 0.4835, 0.9778, 0.7888], ["O", 0.9801, 0.9734, 0.6455], ["Al", 0.8232, 0.9877, 0.4644], ["O", 0.6753, 0.3692, 0.7583], ["Zr", 0.0291, 0.6592, 0.3904], ["O", 0.4514, 0.6707, 0.4087], ["Al", 0.8363, 0.3938, 0.3393], ["O", 0.0784, 0.8423, 0.731], ["O", 0.2894, 0.9237, 0.6149], ["Zr", 0.6226, 0.3103, 0.5546], ["Zr", 0.814, 0.64, 0.5761], ["Al", 0.578, 0.7701, 0.5696], ["Al", 0.4688, 0.8427, 0.7452], ["O", 0.7037, 0.7054, 0.8044], ["O", 0.776, 0.0332, 0.5969], ["O", 0.5457, 0.8559, 0.24], ["O", 0.5072, 0.8885, 0.5676], ["O", 0.0256, 0.2399, 0.8382], ["O", 0.7733, 0.1121, 0.4907], ["O", 0.482, 0.3073, 0.4937], ["Zr", 0.9199, 0.3187, 0.4661], ["O", 0.1978, 0.1359, 0.458], ["O", 0.4495, 0.6722, 0.753], ["O", 0.3991, 0.3763, 0.6726], ["O", 0.2729, 0.0839, 0.7967], ["Al", 0.3847, 0.7792, 0.3956], ["O", 0.563, 0.5176, 0.5862], ["Zr", 0.7638, 0.5181, 0.6957], ["O", 0.1405, 0.688, 0.6649], ["O", 0.7344, 0.4999, 0.5136], ["O", 0.5196, 0.6621, 0.2959], ["O", 0.6756, 0.8556, 0.4967], ["O", 0.7242, 0.4423, 0.6192], ["O", 0.0249, 0.7418, 0.4694], ["Zr", 0.0631, 0.6279, 0.7529], ["Al", 0.6229, 0.7252, 0.7464], ["O", 0.6816, 0.5395, 0.2688], ["Al", 0.8984, 0.8566, 0.3622], ["Al", 0.3011, 0.2455, 0.6206], ["O", 0.9762, 0.5846, 0.5717], ["Zr", 0.1052, 0.1256, 0.8308], ["O", 0.2425, 0.4612, 0.3497], ["O", 0.9486, 0.4601, 0.8135], ["O", 0.9273, 0.9774, 0.7678], ["O", 0.4682, 0.6755, 0.6291], ["O", 0.2261, 0.103, 0.6692], ["Al", 0.0174, 0.5153, 0.6307], ["O", 0.9176, 0.9155, 0.4309], ["O", 0.7206, 0.987, 0.3982], ["Al", 0.0663, 0.1301, 0.6847], ["O", 0.0042, 0.8367, 0.565], ["Al", 0.4065, 0.7175, 0.2757], ["Al", 0.7915, 0.445, 0.8156], ["Al", 0.0783, 0.6497, 0.513], ["Zr", 0.0968, 0.8755, 0.6487], ["O", 0.2772, 0.985, 0.4906], ["O", 0.4626, 0.8415, 0.3325], ["O", 0.5118, 0.4622, 0.3704], ["O", 0.3312, 0.948, 0.8913], ["Al", 0.8753, 0.9514, 0.5884], ["Al", 0.6592, 0.049, 0.5502], ["Al", 0.1508, 0.2604, 0.4707], ["O", 0.5088, 0.5226, 0.8941], ["O", 0.1782, 0.5263, 0.6063], ["O", 0.7341, 0.5222, 0.865], ["O", 0.2565, 0.2478, 0.8784], ["O", 0.431, 0.876, 0.6794], ["Zr", 0.6395, 0.4317, 0.4346], ["O", 0.0864, 0.7547, 0.8221], ["Al", 0.0998, 0.3498, 0.5907], ["Zr", 0.6311, 0.169, 0.7674], ["O", 0.6698, 0.1272, 0.6916], ["Zr", 0.4754, 0.0695, 0.6471], ["O", 0.4961, 0.1828, 0.4116], ["O", 0.0088, 0.5108, 0.3339], ["O", 0.9114, 0.1383, 0.6912], ["O", 0.6894, 0.2732, 0.8472], ["O", 0.89, 0.6926, 0.6546], ["O", 0.7385, 0.3219, 0.2813], ["O", 0.4591, 0.906, 0.4457], ["Al", 0.5033, 0.5457, 0.6494], ["O", 0.283, 0.3045, 0.5544], ["O", 0.9411, 0.3307, 0.6151], ["O", 0.9489, 0.0172, 0.5222], ["O", 0.7965, 0.4933, 0.3837], ["O", 0.6343, 0.6134, 0.6993], ["O", 0.1287, 0.4755, 0.7547], ["Zr", 0.0638, 0.9329, 0.4892], ["Al", 0.1369, 0.4784, 0.3049], ["O", 0.6692, 0.1782, 0.5964], ["O", 0.7411, 0.0765, 0.2944], ["Zr", 0.3538, 0.2437, 0.7423], ["O", 0.2802, 0.7399, 0.7745], ["Zr", 0.6599, 0.8754, 0.3216], ["Al", 0.6062, 0.5466, 0.834], ["O", 0.4575, 0.6492, 0.5218], ["O", 0.8926, 0.9811, 0.3208], ["O", 0.3051, 0.405, 0.4518], ["O", 0.4584, 0.413, 0.8013], ["O", 0.1646, 0.2119, 0.7486], ["O", 0.0166, 0.3048, 0.2911], ["O", 0.0192, 0.9341, 0.8598], ["Zr", 0.6183, 0.1065, 0.432], ["Al", 0.381, 0.9134, 0.51], ["O", 0.2931, 0.521, 0.8466], ["Al", 0.3746, 0.492, 0.3892], ["O", 0.1418, 0.2552, 0.6336], ["O", 0.2418, 0.6115, 0.2613], ["H", 0.6806, 0.4549, 0.2687], ["H", 0.7007, 0.1274, 0.2803], ["H", 0.5802, 0.8312, 0.2087], ["H", 0.7853, 0.3403, 0.2466], ["H", 0.7108, 0.4838, 0.9018], ["H", 0.7282, 0.2415, 0.8744], ["H", 0.5174, 0.591, 0.9202], ["H", 0.2904, 0.9767, 0.9191]]}, "definitions": "The barrier for holes is the channel's valence edge less the insulator's, and that for electrons is the insulator's conduction edge less the channel's. By our own rule, the glass's valence edge passes over one filled level for every 20 anions, which in oxides usually puts it 0.2 to 0.7 eV under the highest, and with nitrogen can put it further. Its conduction edge passes over up to as many empty levels that are spread over fewer than ten atoms.", "run_times": ["r²SCAN and HSE06 on the channel in our DFT code, 2 runs (3 to 12 atoms): 10 to 58 s each on 16 vCPUs (AMD EPYC).", "melt, quench and vibrations of the glass with PET-MAD, 6 runs (108 atoms): 985 to 3,198 s each on 4 vCPUs (AMD EPYC, Intel Xeon).", "r²SCAN relaxation of the glass in our DFT code, 6 runs (108 atoms): 69 to 282 s each on 16 vCPUs (AMD EPYC, Intel Xeon).", "levels of the glass in our DFT code, once with HSE06 and twice with dielectric-dependent PBE0, 6 runs (108 atoms): 236 to 320 s each on 16 vCPUs (AMD EPYC).", "melt and quench of the film with PET-MAD, 16 runs (147 atoms): 2,376 to 3,524 s each on 4 vCPUs (AMD EPYC).", "relaxation of the sheet on the film with PET-MAD and D3, 16 runs (183 atoms): 466 to 1,079 s each on 4 vCPUs (AMD EPYC).", "r²SCAN+rVV10 relaxation of the stack in our DFT code, 16 runs (183 atoms): 92 to 202 s each on 16 vCPUs (AMD EPYC, Intel Xeon)."]}